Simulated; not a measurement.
{"series": "Loss of OH from MCp(OH)3 as a radical, in the gas", "what_changes": "the central atom, M", "about": "These values are gathered from the members' own records, and the series may have further members that aren't given here. A pair of members is compared in the methods that have both. The methods disagree on it if two put it in opposite orders, each by more than any stated margin, and it's otherwise too close to tell if one is within that margin. Signs are counted likewise. A percentage is null where the mean size is within the margin. Agreement between methods doesn't show that they're right.", "quantities": [{"quantity": "the reaction's enthalpy at 298 K, in kJ/mol", "methods_and_checks": ["Single points, in Gaussian bases, on PBE0-D3(BJ) structures, with shared vibrational and spin–orbit terms. CCSD(T) is in a triple-zeta basis, with MP2's correction to quadruple zeta. A member may never have been made. The check that follows covers only the members that are marked as within it. On 30 measured transition metals' bond enthalpies (nearly all to F, Cl or methyl, and none of them to Zr or Hf), ωB97M-V is off by a mean of 18 kJ/mol (4.8%), and passes the marks that were set beforehand."], "members": [{"member": "TiCp(OH)3", "ωB97M-V": 373.6, "PBE0-D3(BJ)": 376.0, "r²SCAN-D4": 406.3, "ωB97M(2)": 395.0, "CCSD(T)": 396.9}, {"member": "ZrCp(OH)3", "ωB97M-V": 489.5, "PBE0-D3(BJ)": 475.3, "r²SCAN-D4": 481.1, "ωB97M(2)": 490.6, "CCSD(T)": 488.1}, {"member": "HfCp(OH)3", "ωB97M-V": 514.8, "PBE0-D3(BJ)": 497.6, "r²SCAN-D4": 502.9, "ωB97M(2)": 514.8, "CCSD(T)": 517.6}], "agreement": {"margin": 4.0, "all methods": {"on_each_member's_sign": {"agree": 3, "disagree": 0}, "on_each_pair's_order": {"agree": 3, "disagree": 0}}, "PBE0-D3(BJ) against ωB97M-V": {"on_each_member's_sign": {"agree": 3, "disagree": 0}, "on_each_pair's_order": {"agree": 3, "disagree": 0}, "mean_difference": -9.67, "mean_absolute_difference_as_percent_of_the_mean_size": 2.5, "mean_absolute_difference_in_changes_between_members_as_percent_of_their_mean_size": 13.9}, "r²SCAN-D4 against ωB97M-V": {"on_each_member's_sign": {"agree": 3, "disagree": 0}, "on_each_pair's_order": {"agree": 3, "disagree": 0}, "mean_difference": 4.13, "mean_absolute_difference_as_percent_of_the_mean_size": 3.8, "mean_absolute_difference_in_changes_between_members_as_percent_of_their_mean_size": 31.6}, "ωB97M(2) against ωB97M-V": {"on_each_member's_sign": {"agree": 3, "disagree": 0}, "on_each_pair's_order": {"agree": 3, "disagree": 0}, "mean_difference": 7.5, "mean_absolute_difference_as_percent_of_the_mean_size": 1.6, "mean_absolute_difference_in_changes_between_members_as_percent_of_their_mean_size": 15.2}, "CCSD(T) against ωB97M-V": {"on_each_member's_sign": {"agree": 3, "disagree": 0}, "on_each_pair's_order": {"agree": 3, "disagree": 0}, "mean_difference": 8.23, "mean_absolute_difference_as_percent_of_the_mean_size": 2.0, "mean_absolute_difference_in_changes_between_members_as_percent_of_their_mean_size": 17.5}}}, {"quantity": "the length of the bond that breaks, in Å", "methods_and_checks": ["Relaxed in PBE0-D3(BJ), in the DFT code. On 33 measured gas-phase bond lengths, PBE0-D3(BJ) is off by a mean of 0.009 Å (0.5%), and passes the marks that were set beforehand."], "members": [{"member": "TiCp(OH)3", "PBE0-D3(BJ)": 1.84}, {"member": "ZrCp(OH)3", "PBE0-D3(BJ)": 1.945}, {"member": "HfCp(OH)3", "PBE0-D3(BJ)": 1.937}]}]}